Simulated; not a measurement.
{"formula": "Ra2MnCmO6", "space_group": "Fm-3m", "property": "band gap", "method": {"name": "HSE06, without phonons or spin–orbit coupling", "program": "dft"}, "notes": ["HSE06 exaggerates a metal's splitting of the spins, and can make a half-metal of one that really has no such gap, or no moments.", "The calculation keeps the crystal's symmetry, so it could miss a gap that needs orbitals or charges to order, or atoms to pair.", "The remaining notes are on the crystal's structure and ground state.", "Nearly all the compounds of Cm and Ra from which the hull is built are copies of like elements' compounds, so a missing competing phase is likelier than usual.", "r²SCAN+U can choose the wrong magnetic order, or give one to a crystal that really has none."], "caution": "Some of these results are doubtful; see the notes after them.", "values": {"band_gap_eV": 0.0, "gap_of_one_spin_eV": 4.76, "sizes_of_the_largest_moments_within_atomic_spheres_μB": {"Cm": 5.91, "Mn": 2.94, "O": 0.14}}, "structure": {"cell": {"a": 8.384}, "sites": [["Ra", "8c", 0.25, 0.25, 0.25], ["Mn", "4a", 0, 0, 0], ["Cm", "4b", 0.5, 0.5, 0.5], ["O", "24e", 0.2338, 0, 0]], "relaxed_in": "r²SCAN+U (U = 1.7 eV on Mn)", "starting_structure": "a guess, made by putting other elements into another crystal's structure, with its cell estimated from like compounds, by learned potentials and a fit to DFT's volumes"}, "ground_state": {"method": "r²SCAN+U", "program": "dft", "energy_above_hull_meV_per_atom": 64, "band_gap_eV": 0.0, "band_gap_with_spin_orbit_eV": 0.0, "magnetic_order": "ferromagnetic"}, "notes_on_the_results": {"notes": ["It is a half-metal in HSE06: the minority spin has a gap of 4.76 eV, with the Fermi level about 0.8 eV above the gap's lower edge.", "In r²SCAN+U it is a half-metal too.", "The remaining notes are on the crystal's structure and ground state.", "The crystal comes out as a metal with its U, which suits insulators: a U favours moments, and an order of charges or orbitals that would open a gap can be missed."], "on_the_method": {"known_error": "In our tests HSE06 and r²SCAN disagreed on which magnets are half-metals, as on Co₂MnSi and Co₂FeSi, and we have no test of one spin's gap against measurement."}}, "run_times": {"this_property": ["HSE06 single point with band energies, 4 runs (10 atoms, 5×5×5 k-mesh, bands at 7 k-points, spin-polarised): 7.9 to 12 min each on 32 vCPUs (Intel Xeon), summing to 41 min.", "PBEsol+U single point, 7 runs (10 atoms, 16 k-points, spin-polarised): 8 to 16 s each on 4 vCPUs (Intel Xeon), summing to 79 s.", "PBEsol+U search for the lowest filling of the orbitals (10 atoms, 16 k-points, spin-polarised, light settings): 10 s on 4 vCPUs (Intel Xeon).", "Together these used 22 vCPU-hours."]}}